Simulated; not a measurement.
{"series": "F atoms through openings in monolayer 1H-MoS₂", "what_changes": "the opening", "about": "These values are gathered from the members' own records, and the series may have further members that aren't given here. A pair of members is compared in the methods that have both. The methods disagree on it if two put it in opposite orders, each by more than any stated margin, and it's otherwise too close to tell if one is within that margin. Signs are counted likewise. A percentage is null where the mean size is within the margin. Agreement between methods doesn't show that they're right.", "quantities": [{"quantity": "the barrier for one neutral atom to pass through, from where it lands on the upper face (0 where it falls into the opening; a low one can hide a deep trap, as it leaves out the energy to get away), in eV", "methods_and_checks": ["Plane-wave PAW DFT in VASP 6.6.1, on a neutral, free-standing sheet. r²SCAN+rVV10 (in TaS₂ and NbS₂, rev-vdW-DF2) relaxed the minima and paths, which the learned potential PET-MAD-S 1.6 proposed, and the other functionals are single points at its structures. Energies are static, with no zero-point terms. This kind missed its only measured barrier: r²SCAN+rVV10 gives 4.2 eV for H through flat graphene, four times the 1.0 eV that one lab infers for it (Sun et al., arXiv:1912.09220), perhaps of another process. H's binding to graphene is within 3% of a value inferred from its lifetime on graphite, and Si's bond in graphene's vacancy within 4% of its imaged length. Six of seven observed sites or moments are right. The exception is H on h-BN, which is seen on B in a thin film, and here rests unbonded. Nothing is checked for the chalcogenides, or for a barrier at a defect. The search can miss a lower path or minimum. Two random cases that were searched again, harder and from another seed, gave the same within 1 meV, which is too few to say how often. The cell's size is still untested for atoms. The other functionals are at the main one's lattice constant, so part of their spread is strain. In graphene and h-BN, RPBE gains about 0.8 eV for each Å by which the sheet's bonds lengthen in all, which can be most of a low barrier, and rev-vdW-DF2 a third of that. "], "members": [{"member": "O in place of one S of the upper face", "note": "In r²SCAN+rVV10 the top lies 1.7 eV over the free atom, so a landed atom leaves the sheet more easily than it passes, unless leaving has as high a barrier, which wasn't calculated.", "r²SCAN+rVV10": 3.12, "HSE06+D3(BJ)": 3.29, "rev-vdW-DF2": 3.03, "RPBE+D3(0)": 3.45}, {"member": "no defect", "note": "In r²SCAN+rVV10 the top lies 1.8 eV over the free atom, so a landed atom leaves the sheet more easily than it passes, unless leaving has as high a barrier, which wasn't calculated.", "r²SCAN+rVV10": 3.13, "HSE06+D3(BJ)": 3.33, "rev-vdW-DF2": 3.13, "RPBE+D3(0)": 3.52}, {"member": "one S vacancy in the upper face", "note": "In r²SCAN+rVV10 the top lies 1.5 eV over the free atom, so a landed atom leaves the sheet more easily than it passes, unless leaving has as high a barrier, which wasn't calculated.", "r²SCAN+rVV10": 5.96, "HSE06+D3(BJ)": 6.01, "rev-vdW-DF2": 5.7, "RPBE+D3(0)": 5.83}, {"member": "two S vacancies, one in each face and as close as they can be", "note": "In r²SCAN+rVV10 the top lies 2.6 eV under the free atom, so the barrier and any rate are only those of moving between two bound sites, and not of getting free. In r²SCAN+rVV10 the opening holds the atom 3.3 eV more tightly than the perfect sheet's face does, so getting away costs more than passing.", "r²SCAN+rVV10": 2.12, "HSE06+D3(BJ)": 1.64, "rev-vdW-DF2": 2.39, "RPBE+D3(0)": 2.33}], "agreement": {"margin": 0.1, "all methods": {"on_each_member's_sign": {"agree": 4, "disagree": 0}, "on_each_pair's_order": {"agree": 5, "disagree": 0, "too_close_to_tell": 1}}, "HSE06+D3(BJ) against r²SCAN+rVV10": {"on_each_member's_sign": {"agree": 4, "disagree": 0}, "on_each_pair's_order": {"agree": 5, "disagree": 0, "too_close_to_tell": 1}, "mean_difference": -0.015, "mean_absolute_difference_as_percent_of_the_mean_size": 6.3, "mean_absolute_difference_in_changes_between_members_as_percent_of_their_mean_size": 18.7}, "rev-vdW-DF2 against r²SCAN+rVV10": {"on_each_member's_sign": {"agree": 4, "disagree": 0}, "on_each_pair's_order": {"agree": 5, "disagree": 0, "too_close_to_tell": 1}, "mean_difference": -0.02, "mean_absolute_difference_as_percent_of_the_mean_size": 4.3, "mean_absolute_difference_in_changes_between_members_as_percent_of_their_mean_size": 14.6}, "RPBE+D3(0) against r²SCAN+rVV10": {"on_each_member's_sign": {"agree": 4, "disagree": 0}, "on_each_pair's_order": {"agree": 5, "disagree": 0, "too_close_to_tell": 1}, "mean_difference": 0.2, "mean_absolute_difference_as_percent_of_the_mean_size": 7.4, "mean_absolute_difference_in_changes_between_members_as_percent_of_their_mean_size": 14.6}}}, {"quantity": "the atom's binding energy in the deepest minimum that was found at the opening with the sheet's atoms in their places, from the free atom (positive where it binds), in eV", "methods_and_checks": ["Plane-wave PAW DFT in VASP 6.6.1, on a neutral, free-standing sheet. r²SCAN+rVV10 (in TaS₂ and NbS₂, rev-vdW-DF2) relaxed the minima and paths, which the learned potential PET-MAD-S 1.6 proposed, and the other functionals are single points at its structures. Energies are static, with no zero-point terms. This kind missed its only measured barrier: r²SCAN+rVV10 gives 4.2 eV for H through flat graphene, four times the 1.0 eV that one lab infers for it (Sun et al., arXiv:1912.09220), perhaps of another process. H's binding to graphene is within 3% of a value inferred from its lifetime on graphite, and Si's bond in graphene's vacancy within 4% of its imaged length. Six of seven observed sites or moments are right. The exception is H on h-BN, which is seen on B in a thin film, and here rests unbonded. Nothing is checked for the chalcogenides, or for a barrier at a defect. The search can miss a lower path or minimum. Two random cases that were searched again, harder and from another seed, gave the same within 1 meV, which is too few to say how often. The cell's size is still untested for atoms. The other functionals are at the main one's lattice constant, so part of their spread is strain. In graphene and h-BN, RPBE gains about 0.8 eV for each Å by which the sheet's bonds lengthen in all, which can be most of a low barrier, and rev-vdW-DF2 a third of that. "], "members": [{"member": "O in place of one S of the upper face", "r²SCAN+rVV10": 1.39, "HSE06+D3(BJ)": 1.14, "rev-vdW-DF2": 1.72, "RPBE+D3(0)": 1.43}, {"member": "no defect", "r²SCAN+rVV10": 1.38, "HSE06+D3(BJ)": 1.13, "rev-vdW-DF2": 1.73, "RPBE+D3(0)": 1.44}, {"member": "one S vacancy in the upper face", "r²SCAN+rVV10": 4.46, "HSE06+D3(BJ)": 4.27, "rev-vdW-DF2": 4.44, "RPBE+D3(0)": 3.97}, {"member": "two S vacancies, one in each face and as close as they can be", "r²SCAN+rVV10": 4.68, "HSE06+D3(BJ)": 4.5, "rev-vdW-DF2": 4.67, "RPBE+D3(0)": 4.12}], "agreement": {"margin": 0.1, "all methods": {"on_each_member's_sign": {"agree": 4, "disagree": 0}, "on_each_pair's_order": {"agree": 5, "disagree": 0, "too_close_to_tell": 1}}, "HSE06+D3(BJ) against r²SCAN+rVV10": {"on_each_member's_sign": {"agree": 4, "disagree": 0}, "on_each_pair's_order": {"agree": 5, "disagree": 0, "too_close_to_tell": 1}, "mean_difference": -0.218, "mean_absolute_difference_as_percent_of_the_mean_size": 7.3, "mean_absolute_difference_in_changes_between_members_as_percent_of_their_mean_size": 2.1}, "rev-vdW-DF2 against r²SCAN+rVV10": {"on_each_member's_sign": {"agree": 4, "disagree": 0}, "on_each_pair's_order": {"agree": 5, "disagree": 0, "too_close_to_tell": 1}, "mean_difference": 0.163, "mean_absolute_difference_as_percent_of_the_mean_size": 6.0, "mean_absolute_difference_in_changes_between_members_as_percent_of_their_mean_size": 11.2}, "RPBE+D3(0) against r²SCAN+rVV10": {"on_each_member's_sign": {"agree": 4, "disagree": 0}, "on_each_pair's_order": {"agree": 5, "disagree": 0, "too_close_to_tell": 1}, "mean_difference": -0.237, "mean_absolute_difference_as_percent_of_the_mean_size": 9.7, "mean_absolute_difference_in_changes_between_members_as_percent_of_their_mean_size": 18.4}}}]}